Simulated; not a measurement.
{"formula": "Pb2O(SO4)", "space_group": "C2/m", "property": "phonon spectrum", "method": {"name": "harmonic phonons by finite displacements in r²SCAN", "program": "The DFT code for the forces and phonopy 4.13 for the interpolation, with our own scripts for the force constants and sums", "known_error": "In our tests of r²SCAN on insulators without moments, the highest optical frequency at Γ, without any longitudinal shift, was typically 1.3% from the measured one (91 crystals) and the entropy at 298 K 1.2% (62), with nine in ten within about 6 and 4%, but one soft polar mode was 30% too low."}, "notes": ["The force constants are from frozen waves at 6 distinct wavevectors, on a superlattice that is at least 11 Å across.", "The LO–TO splitting is from Born charges and ε∞ found by perturbation theory with r²SCAN.", "The optical frequencies at Γ are without the shift of the longitudinal modes.", "The sums over the modes are given whether or not the crystal survives to each temperature, and leave out anharmonicity and thermal expansion.", "An instability between the calculated wavevectors could be missed, as could a weak one to a uniform strain.", "The Debye temperature is that of a Debye spectrum with the same mean frequency, and can lie far from the usual one, which rests on the sound waves.", "The dispersion's lines are in the reciprocal axes of the conventional cell, and run from Γ up to the wave that doubles the primitive cell. A point with * is interpolated, which is least sure for the lowest branches, and can make a real mode imaginary. At ζ = 0 the longitudinal modes have their shift for that direction.", "Wavevectors q are in the reciprocal axes of the conventional cell.", "The vibrations are calculated without spin–orbit coupling, which can shift them with such heavy atoms.", "The remaining notes are on the crystal's structure and ground state.", "The gap in r²SCAN is typically 20 to 30% too narrow, by our tests.", "With spin–orbit coupling a gap in r²SCAN is usually too narrow, so it needn't be nearer the real one than the gap without."], "structure": {"cell": {"a": 13.809, "b": 5.704, "c": 7.077, "beta": 115.48}, "sites": [["Pb", "4i", 0.0265, 0, 0.2723], ["Pb", "4i", 0.3538, 0, 0.8957], ["S", "4i", 0.3315, 0, 0.3418], ["O", "4g", 0, 0.2471, 0], ["O", "4i", 0.2146, 0, 0.2871], ["O", "4i", 0.3946, 0, 0.5722], ["O", "8j", 0.1429, 0.2882, 0.7504]], "relaxed_in": "r²SCAN", "starting_structure": "a measured one from the Crystallography Open Database"}, "values": {"has_imaginary_modes": false, "highest_frequency_cm-1": 1169, "optical_frequencies_at_gamma_cm-1": [36, 49, 56, 59, 68, 68, 73, 83, 90, 90, 93, 95, 104, 105, 106, 110, 112, 124, 129, 129, 151, 296, 316, 347, 358, 407, 420, 422, 436, 455, 488, 584, 586, 588, 592, 597, 610, 974, 976, 1057, 1058, 1063, 1068, 1075, 1091], "highest_longitudinal_frequency_at_gamma_cm-1": 1167, "frequencies_at_zone_boundary_cm-1": {"q = (0, 0, 1/2)": [15, 29, 46, 46, 52, 61, 65, 67, 75, 78, 81, 96, 98, 98, 103, 105, 107, 112, 119, 120, 122, 151, 154, 183, 297, 315, 345, 369, 420, 424, 424, 428, 471, 483, 584, 585, 590, 599, 600, 611, 975, 976, 1050, 1061, 1064, 1068, 1087, 1169], "q = (1, 0, 1/2)": [19, 39, 41, 57, 57, 59, 64, 65, 74, 76, 79, 94, 94, 95, 98, 109, 111, 112, 132, 136, 142, 150, 162, 180, 296, 315, 347, 391, 420, 422, 425, 434, 448, 479, 583, 586, 591, 595, 604, 608, 973, 974, 1059, 1063, 1068, 1079, 1103, 1140], "q = (1/2, 1/2, 0)": [20, 37, 46, 49, 51, 63, 63, 64, 77, 77, 82, 84, 97, 99, 102, 103, 104, 111, 119, 119, 128, 129, 138, 148, 323, 341, 374, 387, 413, 427, 431, 444, 454, 458, 589, 590, 591, 592, 599, 606, 974, 974, 1057, 1060, 1074, 1077, 1084, 1104], "q = (1, 0, 0)": [21, 27, 36, 59, 59, 63, 63, 65, 66, 74, 75, 81, 83, 91, 94, 103, 106, 116, 117, 119, 125, 134, 150, 176, 297, 312, 347, 382, 420, 422, 431, 437, 442, 497, 582, 587, 588, 593, 603, 610, 974, 974, 1056, 1063, 1069, 1070, 1096, 1142], "q = (1/2, 1/2, 1/2)": [38, 38, 52, 58, 60, 60, 65, 66, 71, 76, 78, 89, 96, 102, 106, 110, 114, 129, 129, 131, 132, 141, 156, 172, 322, 341, 375, 395, 420, 421, 431, 431, 436, 449, 585, 586, 596, 597, 599, 606, 974, 975, 1051, 1062, 1076, 1086, 1096, 1112]}, "dispersion_cm-1": {"(ζ, 0, 0)": {"ζ = 0": [0, 0, 0, 36, 49, 56, 59, 68, 68, 73, 83, 89, 90, 95, 96, 104, 105, 110, 111, 124, 126, 129, 151, 166, 296, 316, 347, 374, 420, 422, 433, 436, 461, 488, 583, 586, 588, 592, 603, 610, 974, 976, 1058, 1063, 1068, 1075, 1082, 1145], "ζ = 1/2*": [14, 17, 35, 45, 54, 59, 61, 66, 71, 73, 75, 83, 85, 93, 96, 107, 108, 113, 114, 123, 125, 129, 150, 171, 294, 316, 347, 377, 420, 422, 429, 440, 450, 493, 582, 587, 588, 592, 604, 610, 974, 975, 1057, 1063, 1069, 1071, 1090, 1143], "ζ = 1": [21, 27, 36, 59, 59, 63, 63, 65, 66, 74, 75, 81, 83, 91, 94, 103, 106, 116, 117, 119, 125, 134, 150, 176, 297, 312, 347, 382, 420, 422, 431, 437, 442, 497, 582, 587, 588, 593, 603, 610, 974, 974, 1056, 1063, 1069, 1070, 1096, 1142]}, "(0, ζ, 0)": {"ζ = 0": [0, 0, 0, 36, 56, 59, 68, 68, 73, 83, 86, 89, 93, 95, 104, 105, 106, 110, 111, 120, 127, 129, 129, 151, 296, 347, 357, 407, 407, 420, 422, 436, 455, 488, 586, 588, 592, 595, 597, 610, 974, 976, 1057, 1058, 1068, 1075, 1091, 1112], "ζ = 1/2*": [14, 36, 46, 49, 53, 63, 65, 69, 70, 72, 79, 88, 89, 98, 100, 105, 110, 113, 114, 117, 130, 133, 141, 148, 323, 341, 372, 389, 409, 428, 432, 447, 451, 458, 588, 590, 591, 594, 598, 607, 974, 974, 1056, 1063, 1076, 1077, 1080, 1103], "ζ = 1": [21, 27, 36, 59, 59, 63, 63, 65, 66, 74, 75, 81, 83, 91, 94, 103, 106, 116, 117, 119, 125, 134, 150, 176, 297, 312, 347, 382, 420, 422, 431, 437, 442, 497, 582, 587, 588, 593, 603, 610, 974, 974, 1056, 1063, 1069, 1070, 1096, 1142]}, "(0, 0, ζ)": {"ζ = 0": [0, 0, 0, 36, 49, 56, 59, 68, 69, 74, 83, 89, 90, 95, 103, 104, 105, 110, 111, 117, 124, 129, 151, 170, 296, 316, 347, 358, 420, 422, 436, 455, 461, 488, 583, 586, 592, 592, 605, 610, 974, 976, 1057, 1058, 1063, 1068, 1075, 1167], "ζ = 1/4*": [11, 19, 35, 46, 47, 59, 62, 63, 74, 77, 80, 93, 93, 102, 102, 104, 105, 113, 115, 123, 124, 135, 150, 177, 296, 316, 346, 362, 420, 423, 428, 444, 467, 486, 584, 586, 589, 597, 602, 611, 974, 976, 1052, 1061, 1063, 1068, 1081, 1168], "ζ = 1/2": [15, 29, 46, 46, 52, 61, 65, 67, 75, 78, 81, 96, 98, 98, 103, 105, 107, 112, 119, 120, 122, 151, 154, 183, 297, 315, 345, 369, 420, 424, 424, 428, 471, 483, 584, 585, 590, 599, 600, 611, 975, 976, 1050, 1061, 1064, 1068, 1087, 1169]}}, "density_of_states": {"bin_width_cm-1": 100, "percent_of_modes": [29, 21, 1, 8, 12, 9, 3, 0, 0, 4, 10, 2]}, "mean_frequency_cm-1": 379, "mean_frequency_by_element_cm-1": {"Pb": 80, "S": 656, "O": 443}, "debye_temperature_of_the_mean_frequency_K": 727, "widest_gap_cm-1": 361, "branch_groups": [{"branches": 24, "range_cm-1": [0, 188], "kinetic_energy_percent": {"Pb": 49, "O": 43}}, {"branches": 10, "range_cm-1": [294, 497], "kinetic_energy_percent": {"O": 98}}, {"branches": 6, "range_cm-1": [582, 612], "kinetic_energy_percent": {"O": 77, "S": 23}}, {"branches": 2, "range_cm-1": [973, 976], "kinetic_energy_percent": {"O": 100}}, {"branches": 6, "range_cm-1": [1050, 1169], "kinetic_energy_percent": {"O": 55, "S": 45}}], "zero_point_energy_meV_per_atom": 70.4, "vibrational_free_energy_meV_per_atom": {"50 K": 69, "100 K": 65, "200 K": 48, "298 K": 23, "600 K": -88, "1000 K": -288}, "vibrational_entropy_J_per_K_mol_atoms": {"50 K": 5.0, "100 K": 11.6, "200 K": 20.9, "298 K": 27.6, "600 K": 42.0, "1000 K": 53.9}, "isochoric_heat_capacity_J_per_K_mol_atoms": {"50 K": 7.4, "100 K": 11.3, "200 K": 15.6, "298 K": 18.4, "600 K": 22.4, "1000 K": 23.9}, "isochoric_specific_heat_at_298_K_J_per_g_K": 0.28, "mean_on_site_force_constant_N_per_m": {"Pb": 113, "S": 1152, "O": 287}, "rms_displacement_along_one_axis_at_298_K_Å": {"Pb": 0.127, "S": 0.121, "O": 0.161}, "rms_displacement_along_one_axis_at_0_K_Å": {"Pb": 0.038, "S": 0.048, "O": 0.072}, "rms_displacement_by_axis_at_298_K_Å": {"Pb": {"a": 0.117, "b": 0.138, "c": 0.123}, "S": {"a": 0.1, "b": 0.135, "c": 0.121}, "O": {"a": 0.145, "b": 0.171, "c": 0.164}}}, "measured": ["Measured: heat capacity 150.16 J/(mol K) (298 K).", "Measured: standard entropy 48.7 cal/(mol K) (298 K).", "Measured: standard entropy 225.06 J/(mol K) (298 K).", "Measured: standard entropy 233.3 J/(mol K), or 29.16 J/(K·mol of atoms) (lanarkite, 298.15 K)."], "ground_state": {"method": "r²SCAN", "program": "dft", "energy_above_hull_meV_per_atom": 0, "magnetic_order": "none"}, "notes_on_the_results": {"notes": ["The zone's boundary is listed only where a wave doubles the cell. The softest mode there has 96% of its kinetic energy on Pb, and moves the atoms mostly along b. Pb moves furthest."]}, "run_times": {"this_property": ["r²SCAN single point, 31 runs (16 atoms, 48 k-points): 16 to 24 s each on 4 vCPUs (AMD EPYC), summing to 10 min.", "r²SCAN single point, 94 runs (32 atoms, 24 k-points): 9 to 19 s each on 16 vCPUs (AMD EPYC), summing to 23 min.", "r²SCAN DFPT permittivity and Born charges with their ground state (16 atoms, 48 k-points, further k-points of its own for the field's response): 16 s on 16 vCPUs (AMD EPYC).", "phonopy, phonon spectrum and thermal properties from given force constants (16 atoms): 20 s on 4 vCPUs (Intel Xeon).", "phonopy, phonon density of states from given force constants (16 atoms): 9 s on 4 vCPUs (Intel Xeon).", "phonopy, phonon dispersion from given force constants (16 atoms): 2 s on 4 vCPUs (Intel Xeon).", "Together these used 6.9 vCPU-hours."]}}